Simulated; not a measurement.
{"formula": "TiCr3Ga2C2", "space_group": "P3m1", "property": "magnetic ground state among collinear orders", "method": {"name": "r²SCAN", "program": "dft", "known_error": "On metals of V to Ni other than oxides and halides in our tests, it told rightly whether a magnet has a net moment or is an antiferromagnet in 82 of 96, made strong magnets' net moments 14% too large on average, and gave moments to 13 of 22 that have no magnetic order. Its competing phases and elements may have used any of our builds. Put on one zero, their energies agreed within 0.13 meV per atom in nine of ten, but about one magnetic run in fifty ended in another state."}, "notes": ["The moments are spins alone, and a site's is that within a sphere whose radius is about 0.4 of its atom's shortest bond.", "A label such as Cr1 counts that element's sites, in the structure's order.", "r²SCAN puts the magnetic metals Cr, Fe and Co too low in energy beside many of their compounds, so one that has been made can seem unstable, most of all where that element is among its competing phases.", "Plain r²SCAN's moments in the antiferromagnetic metals that we tested were about right where the measured ones are large, but 1 to 2 μB too high where those are about 2 μB or less. Plain r²SCAN also gives moments, small or large, to many metals that have no magnetic order."], "caution": "Some of these results are doubtful; see the notes after them.", "values": {"magnetic_order": "antiferromagnetic", "kind_of_order_is_decided_in_this_method": false, "net_moment_μB_per_formula_unit": 0.0, "site_moments_μB": {"Ti": [0.19, -0.19], "Cr1": [1.98, -1.98], "Cr2": [1.94, -1.94], "Cr3": [1.7, -1.7], "Ga1": [0.09, -0.09], "Ga2": [0.04, -0.04], "C2": [0.09, -0.09]}, "list_of_orders": [{"order": "the ground state's order (spins opposed in all of the Cr1–Cr2 pairs at 2.68 Å, none of the Cr2–Cr3 pairs at 4.17 Å and none of the Cr1–Cr3 pairs at 6.70 Å)", "energy_meV_per_magnetic_atom": -0.5}, {"order": "spins opposed in all of the Cr1–Cr2 pairs at 2.68 Å, none of the Cr2–Cr3 pairs at 4.17 Å and all of the Cr1–Cr3 pairs at 6.70 Å", "energy_meV_per_magnetic_atom": 0}, {"order": "spins opposed in all of the Cr1–Cr2 pairs at 2.68 Å, all of the Cr2–Cr3 pairs at 4.17 Å and all of the Cr1–Cr3 pairs at 6.70 Å", "energy_meV_per_magnetic_atom": 46}]}, "structure": {"cell": {"a": 2.993, "c": 12.697}, "sites": [["Ti", "1a", 0, 0, 0], ["Cr", "1a", 0, 0, 0.3378], ["Cr", "1b", "1/3", "2/3", 0.499], ["Cr", "1b", "1/3", "2/3", 0.8269], ["Ga", "1a", 0, 0, 0.6643], ["Ga", "1b", "1/3", "2/3", 0.1724], ["C", "1c", "2/3", "1/3", 0.418], ["C", "1c", "2/3", "1/3", 0.9046]], "relaxed_in": "r²SCAN", "starting_structure": "a calculated one from the Open Quantum Materials Database"}, "ground_state": {"method": "r²SCAN", "program": "dft", "energy_above_hull_meV_per_atom": 44}, "notes_on_the_results": {"notes": ["By their coarse meshes of k-points, the list's energies can be several meV off.", "The magnetic order is undecided, since the lowest states are too close to rank with confidence. One of them has a net moment of 1.7 μB per formula unit, and the values are for another. Spins are opposed in all of the Cr1–Cr2 pairs at 2.68 Å and in none of the Cr1–Cr1 pairs at 2.99 Å. The spins form (001) layers 2.0 to 6.5 Å apart, three up and three down.", "This is the lowest state found from 22 collinear starts. The list's distances and energies, per Cr, are from rougher runs with fewer k-points, on the structure relaxed from parallel spins. With the two compared states relaxed and with the full k-points, this state lies 0.8 meV per Cr below the state that parallel spins led to. Some spins of a parallel start turned over by themselves, so there is no relaxed parallel state to compare with. The list leaves out further states, from +46 up."]}}